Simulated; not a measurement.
{"formula": "SrCu10In", "space_group": "Pmmm", "property": "plasma frequency and Fermi velocity", "method": {"name": "r²SCAN", "program": "The DFT code and BoltzTraP2 26.3.1", "known_error": "In our tests on 28 metals, its plasma frequencies missed the measured ones by 13% in the median and were mostly too high, most of all in the magnets Fe and FeSn, at 1.7 and 2.6 times the measured."}, "notes": ["BoltzTraP2 interpolated the bands from 1368 irreducible k-points. The sums over the Fermi surface are at 300 K, without spin–orbit coupling. The plasma frequency is Drude's, unscreened. All electrons are taken to have one mean free path λ, which isn't calculated. Correlations that make electrons heavier are left out."], "structure": {"cell": {"a": 4.072, "b": 4.97, "c": 8.72}, "sites": [["Sr", "1a", 0, 0, 0], ["Cu", "1d", 0.5, 0, 0.5], ["Cu", "1f", 0.5, 0.5, 0], ["Cu", "2q", 0, 0, 0.3477], ["Cu", "2r", 0, 0.5, 0.191], ["Cu", "4v", 0.5, 0.2515, 0.2569], ["In", "1g", 0, 0.5, 0.5]], "relaxed_in": "r²SCAN", "starting_structure": "a calculated one from the Alexandria database"}, "values": {"plasma_frequency_eV": 5.38, "rms_fermi_velocity_1e5_m_per_s": 7.05, "resistivity_times_mean_free_path_1e-16_ohm_m2": 12.7, "lowest_plasma_frequency_eV": 4.98, "highest_plasma_frequency_eV": 5.92, "resistivity_times_mean_free_path_along_best_axis_1e-16_ohm_m2": 10.8, "resistivity_times_mean_free_path_along_worst_axis_1e-16_ohm_m2": 14.7}, "ground_state": {"method": "r²SCAN", "program": "dft", "energy_above_hull_meV_per_atom": 95, "magnetic_order": "none"}, "notes_on_the_results": {"notes": ["The plasma frequency is 5.92 eV along a, 5.17 along b and 4.98 along c, with a root mean square of 5.38. On their own k-mesh, these sums have 0.33 states per eV and atom at the Fermi level.", "The resistivity times λ is 10.8 × 10⁻¹⁶ Ω m² along a, 13.2 along b and 14.7 along c, with a harmonic mean of 12.7."]}, "run_times": {"this_property": ["r²SCAN single point with band energies, 8 runs (12 atoms, 252 k-points): from 15 s (bands at 90 k-points) to 45 s (bands at 531 k-points) on 16 vCPUs (Intel Xeon), summing to 4.2 min.", "BoltzTraP2, band interpolation and Boltzmann transport, 4 runs (12 atoms, 7 bands): from 6 s (90 irreducible k-points) to 17 s (1,368 irreducible k-points) on 4 vCPUs (AMD EPYC), summing to 40 s.", "Together these used 70 vCPU-minutes."]}}